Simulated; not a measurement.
{"formula": "Y6Co2Zn", "space_group": "Immm", "property": "relaxed structure and formation energy", "method": {"name": "r²SCAN", "program": "dft", "known_error": "On magnetic metals in our tests, it missed measured formation enthalpies by 0.08 eV per atom and volumes by 2% on average. Its competing phases and elements may have used one too. Put on one zero, their energies agreed within 0.13 meV per atom in nine of ten, but about one magnetic run in fifty ended in another state."}, "notes": ["DFT took every step of the relaxation. No distortion of lower symmetry was looked for, except any that an order of spins or orbitals brings, so the crystal may be unstable against one.", "The hull is built from a list of measured and predicted phases of these elements, in the same method. Most of those were relaxed by a learned potential and then loosely by DFT, which in a few left the potential's cell as it was.", "In our tests the cohesive energies of 22 transition metals missed by 0.4 eV per atom on average, and a compound carries its elements' errors in proportion.", "The states at the Fermi level are averaged over about 0.1 eV.", "A label such as Y1 counts that element's sites, in the structure's order.", "Our list of phases has no other structure of this formula, so none was compared.", "r²SCAN puts the magnetic metals Cr, Fe and Co too low in energy beside many of their compounds, so one that has been made can seem unstable, most of all where that element is among its competing phases. In our tests, the formation energies of CoSb, Co₂P, Zr₂Co, HfCo₂, FeGe, FeSi and Cr₃Si lay about 0.1 to 0.2 eV per atom above measured ones, but those of Pt's alloys with Cr or Fe (CrPt₃, FePt, FePt₃ and Fe₃Pt) lay about as far below.", "r²SCAN can give a metal moments that are too large, or that the real one lacks, and can choose the wrong order."], "caution": "Some of these results are doubtful; see the notes after them.", "values": {"formation_energy_eV_per_atom": -0.123, "energy_above_hull_meV_per_atom": 20, "cohesive_energy_eV_per_atom": 4.08, "band_gap_eV": 0.0, "states_at_fermi_level_per_eV_per_atom": 0.78, "unenhanced_sommerfeld_coefficient_mJ_per_K2_per_mol_of_atoms": 1.84, "density_g_per_cm3": 5.32, "volume_Å3_per_atom": 24.86, "magnetic_order": "antiferromagnetic", "kind_of_order_is_decided_in_this_method": false, "net_moment_μB_per_formula_unit": 0.0, "dimensions_of_bonding": 3, "is_polar": false, "nearest_neighbours_Å": {"Co–Co": 2.16, "Y–Co": 2.82, "Y–Zn": 2.98}, "neighbours": {"Y1": "2 Co at 2.85 and 3.29 Å, 2 Zn at 2.98 and 3.32 Å and 8 Y at 3.47 to 3.55 Å", "Y2": "3 Co (1 at 2.82 and 2 at 2.84 Å), 1 Zn at 3.32 Å and 9 Y at 3.47 to 3.63 Å", "Y3": "3 Co (2 at 2.88 and 1 at 3.29 Å), 2 Zn at 3.20 and 3.66 Å and 9 Y at 3.50 to 3.63 Å", "Co1 and Co2": "1 Co at 2.16 to 2.27 Å and 8 Y (6 at 2.82 to 2.88 and 2 at 3.29 Å)", "Zn1": "12 Y (8 at 3.32 and 4 at 3.66 Å) [icosahedron]", "Zn2": "8 Y (4 at 2.98 and 4 at 3.20 Å)"}, "shortest_distances_of_other_pairs_Å": {"Co–Zn": 3.66}, "lowest_mixture_of_other_formulas": [{"formula": "YCo", "space_group": "R-3m", "share_of_atoms": 0.444, "formation_energy_eV_per_atom": -0.116, "structure_is_from": "the Materials Project"}, {"formula": "Y2Zn", "space_group": "Pnma", "share_of_atoms": 0.333, "formation_energy_eV_per_atom": -0.273, "structure_is_from": "OQMD"}, {"formula": "Y", "share_of_atoms": 0.222}], "energy_above_that_mixture_meV_per_atom": 20}, "structure": {"cell": {"a": 9.391, "b": 9.601, "c": 9.925}, "sites": [["Y", "8l", 0, 0.2986, 0.2279], ["Y", "8m", 0.2019, 0, 0.1802], ["Y", "8n", 0.285, 0.3177, 0], ["Co", "4g", 0, 0.1184, 0], ["Co", "4i", 0, 0, 0.3911], ["Zn", "2b", 0, 0.5, 0.5], ["Zn", "2d", 0.5, 0, 0.5]], "relaxed_in": "r²SCAN", "before_relaxation": {"source": "a calculated one from the Open Quantum Materials Database", "space_group": "Immm", "cell": {"a": 9.348, "b": 9.474, "c": 9.927}, "sites": [["Y", "8l", 0, 0.3008, 0.2323], ["Y", "8m", 0.1959, 0, 0.1818], ["Y", "8n", 0.2827, 0.3168, 0], ["Co", "4g", 0, 0.1289, 0], ["Co", "4i", 0, 0, 0.3879], ["Zn", "2b", 0, 0.5, 0.5], ["Zn", "2d", 0.5, 0, 0.5]]}}, "notes_on_the_results": {"notes": ["Started from a learned potential's guess instead, DFT relaxes the crystal into another form, which isn't clearly lower.", "The formation energy is relative to hcp Y (ferromagnetic in r²SCAN, unlike the real metal; the moments lower it by about 40 meV per atom), ferromagnetic fcc Co (lower in r²SCAN than its usual form) and hcp Zn.", "The relaxed crystal is itself among the listed phases, one from OQMD.", "The magnetic order is undecided, since the lowest states are too close to rank with confidence."]}, "run_times": {"relaxation_and_ground_state": ["r²SCAN single point, 12 runs: from 29 s (18 atoms, 96 k-points, light settings) to 3.2 min (36 atoms, 64 k-points, spin-polarised, light settings) on 4 vCPUs, summing to 19 min.", "r²SCAN single point, 13 runs (spin-polarised): from 12 s (18 atoms, 96 k-points, light settings) to 83 s (36 atoms, 120 k-points) on 16 vCPUs, summing to 8.2 min.", "r²SCAN single point, 3 runs (spin-polarised): from 4 s (18 atoms, 6×6×6 k-mesh) to 5 s (36 atoms, 108 k-points) on one H100 GPU, summing to 13 s.", "r²SCAN relaxation, 3 runs (spin-polarised): from 4 s (18 atoms, 96 k-points, 3 steps) to 5 s (36 atoms, 54 k-points, 5 steps) on one H100 GPU, summing to 15 s.", "r²SCAN relaxation (18 atoms, 32 k-points, spin-polarised, 5 steps): 52 s on 4 vCPUs (Intel Xeon 6975P-C).", "r²SCAN relaxation (36 atoms, 54 k-points, spin-polarised, 5 steps): 58 s on 16 vCPUs (AMD EPYC).", "r²SCAN single point, 4 runs (spin-polarised, light settings): from 10 min (18 atoms, 96 k-points) to 22 min (36 atoms, 48 k-points) on 4 vCPUs, summing to 65 min.", "r²SCAN single point, 11 runs (spin-polarised, light settings): from 61 s (18 atoms, 96 k-points) to 12 min (36 atoms, 48 k-points) on 16 vCPUs, summing to 29 min.", "r²SCAN single point, 4 runs (36 atoms, spin-polarised, light settings): from 11 s (48 k-points) to 63 s (64 k-points) on one H100 GPU, summing to 1.9 min.", "r²SCAN single point with band energies (36 atoms, 108 k-points, bands at 84 k-points, spin-polarised): 7 s on one H100 GPU.", "Together these used 16 vCPU-hours and 2.5 min of an H100."]}}